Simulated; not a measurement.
{"formula": "Ca4Ir7As6", "space_group": "Im-3m", "property": "Mössbauer parameters", "of": {"nucleus": "193Ir"}, "method": {"name": "r²SCAN", "program": "dft", "known_error": "These runs use's own PAW data, which differ from the ground state's."}, "notes": ["Spin–orbit coupling is left out, which can move the gradients at and beside Ir. In our tests it moved some heavy elements' by next to nothing, and Bi's in Bi₂Se₃ by over half."], "values": {"sites": {"Ir1": {"isomer_shift_mm_per_s": -1.47, "quadrupole_splitting_mm_per_s": 0}, "Ir2": {"isomer_shift_mm_per_s": -0.72, "quadrupole_splitting_mm_per_s": 0.74, "Vzz_1e21_V_per_m2": 4.81, "asymmetry": 0, "Vzz_axis": "along ⟨100⟩"}}, "mean_isomer_shift_mm_per_s": -0.83}, "structure": {"cell": {"a": 8.341}, "sites": [["Ca", "8c", 0.25, 0.25, 0.25], ["Ir", "2a", 0, 0, 0], ["Ir", "12d", 0.25, 0, 0.5], ["As", "12e", 0.3213, 0, 0]], "relaxed_in": "r²SCAN", "starting_structure": "a guess, made by putting other elements into another crystal's structure, and relaxing or resizing it with learned potentials"}, "ground_state": {"method": "r²SCAN", "program": "dft", "energy_above_hull_meV_per_atom": 8, "magnetic_order": "none"}, "notes_on_the_results": {"notes": ["The parameters are for atoms at rest. Velocities are for the γ ray of 73 keV. The splitting has the sign of eQVzz, for the ground level's tabulated quadrupole moment Q of +751 mb (Stone, IAEA, INDC(NDS)-0833, 2021). A site's number counts its element's sites in the structure's order.", "By Löwdin's projections in the DFT code, Ir1's d orbitals hold 8.07 electrons; Ir2's d orbitals hold 8.11 electrons, and dxy + dx²−y² − (dxz + dyz)/2 − dz² is +0.25, with z along the axis of Vzz. These counts move charge from anions to cations, so they compare only between sites with like neighbours, and to about 0.03 electron. A positive imbalance makes Vzz more positive, but uneven p orbitals, which aren't counted, often outweigh it.", "The isomer shift is against Ir metal, from the density at the nucleus by a straight line that is fitted to the measured shifts of 7 sites. So few sites make the known error itself unsure, and five of them are complex ions, which we calculated in salts of our own choice."]}, "run_times": {"this_property": ["r²SCAN single point with electric field gradients (17 atoms, 9×9×9 k-mesh): 54 s on 4 vCPUs (Intel Xeon).", "r²SCAN single point with electric field gradients on a coarser k-mesh as a check (17 atoms, 7×7×7 k-mesh): 43 s on 4 vCPUs (Intel Xeon).", "r²SCAN single point (17 atoms, 7×7×7 k-mesh): 27 s on 4 vCPUs (AMD EPYC).", "Together these used 8.3 vCPU-minutes."]}}